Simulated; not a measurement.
{"title": "Diffusion of Bi through Ta₂N, by Ta vacancies", "series": ["Bi in conducting nitrides, on a metal's site", "Guests in Ta₂N, on the Ta site"], "method": "Plane-wave PAW DFT in our DFT code, in a neutral periodic cell of the ideal crystal, of fixed size, at 0 K, with no zero-point energy or spin–orbit coupling. The learned potential PET-OMat-S 1.0 proposed starting structures, and gives none of the values. r²SCAN relaxed them with quicker settings: a 2×2×2 k-mesh, a smearing of 0.2 eV, coarser grids, larger cores for a host's late metals, and plane waves that fade out around 390 eV. r²SCAN's energies are single points at those structures, on a 6×6×6 mesh (interpolated from a coarser one) with that cutoff at 510 eV and a search for lower electronic and magnetic states, and are extrapolated from a smearing of 0.1 eV to none. PBEsol, RPBE and optB86b-vdW gave single points on the coarse mesh, with spin only where r²SCAN has moments and with those structures stretched to each one's own lattice, and take r²SCAN's correction for the mesh. Tantalum has 13 valence electrons.", "search": "The potential found 31 forms and tried 131 paths between them. r²SCAN then made 25 relaxations, screened the saddles that could matter by single points, and made 19 climbing-image elastic bands, from bent starts. No saddle's vibrations were calculated. The search allows one vacancy, within 5.5 Å of the guest, and at most one host atom on a wrong site, so it leaves out clusters of vacancies. This is diffusion through the perfect lattice, while in a real film grain boundaries are often much faster.", "definitions": "The migration barrier is the highest saddle of the lowest path found on which the guest can travel without end, over the defect's lowest form. The pair has to travel as a whole, so the vacancy must also get round the guest, or leave it and come back. A binding energy is positive where the two attract. The activation energies are the highest saddle over the lone guest on its site, with and without the cost of making the vacancy, and hold at low temperature while few guests are paired. But where a vacancy costs less than the binding energy, most guests on these sites are paired in equilibrium, so the one with equilibrium vacancies counts from the pair, and equals the migration barrier. Clusters aren't allowed for. A guest that prefers another sort of site has to pay that difference too. A removed host atom goes to a reservoir at either of two limits. Each is where the host meets that pure element (body-centred cubic Ta; N₂ gas) or, if that comes first, where the other element's vacancies cost nothing. Each method has its own limits, which are named as in r²SCAN. These are outer bounds, which ignore antisites, the host's other compounds and any that the guest would form. A relaxation volume is by how much the defect would swell the crystal at a fixed shape (which the bulk modulus also assumes), and directions are on the conventional cell's three axes.", "known_errors": "Against measurements, the main method's activation energies with equilibrium vacancies, taken at a pure element's chemical potential or midway between the two and not at these records' narrower limits, were 51% off on average (2.25 eV, and at worst 101% too high, for Mo in MoSi₂) for 10 cases in TiC, ZrC, NbC, NiAl, MoSi₂, TiSi₂, CoSi₂ and TiN, and 9 were too high. That misses our mark for the values. The other functionals erred alike. The cell's size and the search's limits explain a part. The rest, which wasn't tested, is probably that real samples are off stoichiometry, and diffuse by clusters of defects or along boundaries. So diffusion in a real film may be many decades faster. The barrier wasn't checked apart from the other terms. In tests, a final mesh 1.6 times as dense moved 9 barriers by 0.01 eV on average (0.4% of their size, and 0.03 eV at most), and 21 vacancies' formation energies by 0.03 eV on average (1.4% of their size, and 0.13 eV at most). Cells of twice the size moved 14 barriers by 0.09 eV on average (3.0% of their size, and 0.39 eV at most), and 12 vacancies' formation energies by 0.07 eV on average (2.3% of their size, and 0.29 eV at most). VASP in our DFT code's place moved 7 barriers by 0.01 eV on average (0.3% of their size, and 0.02 eV at most), and 4 vacancies' formation energies by 0.01 eV on average (0.3% of their size, and 0.02 eV at most). The search can miss a lower path or form. Of 53 routes that a test searched again, twice as hard and with other potentials, 4 ended with a saddle or a resting form over 0.1 eV lower, and 2 with one that much higher, by up to 23% of the barrier. Binding energies are less sure in proportion. The denser mesh moved 7 of them by 0.03 eV on average (9% of their size, and 0.06 eV at most), and the larger cells moved 10 by 0.04 eV (10%, and 0.14 eV at most).", "doubts": ["Some of these results are doubtful; see the notes after them."], "host": {"name": "Ta₂N", "structure": "ε-Fe₂N type, a hexagonal metal with half its octahedral holes filled", "space_group": "P-31m (162)", "r²SCAN lattice constants, Å": [5.29, 5.29, 4.931], "r²SCAN bulk modulus, GPa": 298, "supercell": "108 sites, at least 11.67 Å from their images", "formation energy, eV per atom": {"r²SCAN": -1.03, "PBEsol": -1.06, "RPBE": -0.78, "optB86b-vdW": -1.03}, "r²SCAN mean Bader charges, e": {"Ta": 0.93, "N": -1.86}, "r²SCAN chemical potentials, in eV from the pure elements'": {"Ta-rich": {"Ta": 0.0, "N": -3.09}, "N-rich": {"Ta": -1.54, "N": 0.0}}}, "values": {"migration barrier, eV": {"r²SCAN": 4.56, "PBEsol": 4.45, "RPBE": 4.19, "optB86b-vdW": 4.35}, "vacancy's formation energy, eV": {"against pure Ta": {"r²SCAN": 2.55, "PBEsol": 2.77, "RPBE": 2.24, "optB86b-vdW": 2.67}, "Ta-rich": {"r²SCAN": 2.55, "PBEsol": 2.77, "RPBE": 2.24, "optB86b-vdW": 2.67}, "N-rich": {"r²SCAN": 1.0, "PBEsol": 1.18, "RPBE": 1.06, "optB86b-vdW": 1.12}}, "activation energy with equilibrium vacancies, eV": {"Ta-rich": {"r²SCAN": 5.32, "PBEsol": 5.61, "RPBE": 4.87, "optB86b-vdW": 5.39}, "N-rich": {"r²SCAN": 4.56, "PBEsol": 4.45, "RPBE": 4.19, "optB86b-vdW": 4.35}}, "binding energy of the lowest pair, eV": {"r²SCAN": 1.78, "PBEsol": 1.6, "RPBE": 1.55, "optB86b-vdW": 1.63}, "activation energy at a fixed concentration of vacancies, eV": {"r²SCAN": 2.78, "PBEsol": 2.85, "RPBE": 2.64, "optB86b-vdW": 2.72}, "r²SCAN binding energy of a pair 4.93 Å apart, partly with the quicker settings, eV": 0.01, "the path's highest hop that moves the guest": {"in which": "an atom of Ta moves 2.98 Å and the guest moves 1.34 Å", "its top over the lowest pair, eV": {"r²SCAN": 4.35, "PBEsol": 4.31, "RPBE": 4.07, "optB86b-vdW": 4.2}}, "directions": "That barrier is for travel within the (0 0 1) plane or any equivalent. A vacancy that goes further than 5.5 Å from the guest wasn't tried, and might open more directions at that barrier.", "migration barrier in all three dimensions (an upper bound), eV": {"r²SCAN": 5.25, "PBEsol": 5.06, "RPBE": 4.88, "optB86b-vdW": 4.99}, "agreement": "r²SCAN, PBEsol, RPBE and optB86b-vdW put the migration barrier from 4.19 to 4.56 eV, a spread of 8% of r²SCAN's value."}, "rates": {"about": "Each is log₁₀ of a rate in s⁻¹, as ν exp(−E/kT) with that functional's energy. ν is 3.2 THz, the frequency in a sine-shaped well of the limiting hop's r²SCAN height, length and mass. That leaves out the entropy and the number of equivalent hops, which can add two or more decades, and an error of 0.1 eV is 0.75 decades at 400 °C.", "one pair's passages over the highest saddle": {"100 °C": {"r²SCAN": -49.1, "PBEsol": -47.6, "RPBE": -44.0, "optB86b-vdW": -46.3}, "400 °C": {"r²SCAN": -21.6, "PBEsol": -20.8, "RPBE": -18.8, "optB86b-vdW": -20.1}, "800 °C": {"r²SCAN": -8.9, "PBEsol": -8.4, "RPBE": -7.2, "optB86b-vdW": -7.9}}}, "the lowest form, in r²SCAN": {"form": "The guest lies off the sites, 1.19 Å from the nearest. Empty or shared sites: Ta (1.2 Å from the guest), N (1.3 Å from the guest), Ta (1.9 Å from the guest). An atom of N (3.1 Å from the guest) lies off the sites, 2.09 Å from an atom of Ta.", "guest's nearest atoms' distances, Å": {"Ta": [2.66, 2.74, 2.88, 2.94, 3.04, 3.32], "N": [2.96, 3.06, 3.29, 3.3]}, "guest's Bader charge, e": -0.46, "guest's Bader volume, Å³": 25.7, "guest's moment, μB": 0.0, "relaxation volume, Å³": 5.2, "atoms around the guest (x y z from it, Å)": "Ta 0.32 2.16 1.52; Ta 2.21 -1.27 -1.00; Ta -2.40 0.40 1.54; Ta -0.52 -2.70 -1.05; N -1.44 -1.23 -2.28; Ta 2.12 1.96 -0.94; N 1.25 -2.79 0.18; N -1.47 -1.10 2.73; N -1.43 1.96 -2.23; Ta 2.97 0.41 1.43; Ta -3.14 -1.15 -0.98"}, "the highest saddle, in r²SCAN": {"on a hop in which": "an atom of Ta moves 2.84 Å", "that atom's nearest atoms' distances, Å": {"N": [2.08, 2.58, 2.59], "Ta": [2.59, 2.6]}, "guest's nearest atoms' distances, Å": {"N": [2.34, 2.49, 2.52], "Ta": [2.86, 2.94, 2.94, 2.98, 3.03]}, "guest's Bader charge, e": 0.09, "guest's Bader volume, Å³": 21.0, "guest's moment, μB": 0.0, "relaxation volume, Å³": 8.0, "atoms around the guest (x y z from it, Å)": "N -0.64 -1.58 -1.59; N 2.17 0.14 1.22; N -0.72 1.86 -1.53; Ta -1.60 0.14 2.37; Ta -2.40 1.69 -0.19; Ta 1.17 -1.38 2.32; Ta 0.19 -2.96 -0.21; Ta -1.51 0.09 -2.63; Ta 1.13 1.68 2.29; Ta 2.87 -1.39 -0.12; Ta 0.22 3.24 -0.19; Ta 1.11 -1.45 -2.71; Ta 2.85 1.64 -0.12; Ta 1.04 1.67 -2.67; N -3.28 0.18 1.09"}, "path": {"about": "Energies here are r²SCAN's with the quicker settings, over form A, which is the lowest with the final ones. These hops can be repeated without end, and each round advances the guest by 2.65 Å along [0 1 0] on average.", "forms": {"A": {"energy, eV": 0.0, "form": "The guest lies off the sites, 1.19 Å from the nearest. Empty or shared sites: Ta (1.2 Å from the guest), N (1.3 Å from the guest), Ta (1.9 Å from the guest). An atom of N (3.1 Å from the guest) lies off the sites, 2.09 Å from an atom of Ta."}, "B": {"energy, eV": 1.02, "form": "The guest lies off the sites, 1.07 Å from the nearest. Empty or shared sites: Ta (1.1 Å from the guest), N (1.5 Å from the guest), Ta (1.9 Å from the guest). An atom of N (2.5 Å from the guest) lies off the sites, 1.94 Å from an atom of Ta."}, "C": {"energy, eV": 0.82, "form": "The guest lies off the sites, 1.56 Å from the nearest. Empty sites: Ta (1.6 Å from the guest), Ta (1.6 Å from the guest)."}, "D": {"energy, eV": 2.61, "form": "The guest is on a site of Ta, 0.4 Å from its centre. Empty or shared sites: N (1.8 Å from the guest), Ta (5.1 Å from the guest). An atom of N (3.1 Å from the guest) lies off the sites, 1.94 Å from an atom of Ta."}, "E": {"energy, eV": 1.65, "form": "The guest is on a site of Ta, 0.15 Å from its centre. Empty site: Ta (5.2 Å from the guest)."}, "F": {"energy, eV": 1.11, "form": "The guest is on a site of Ta, 0.41 Å from its centre. Empty site: Ta (2.7 Å from the guest)."}, "G": {"energy, eV": 1.41, "form": "The guest is on a site of Ta, 0.3 Å from its centre. Empty site: Ta (2.8 Å from the guest)."}, "H": {"energy, eV": 1.73, "form": "The guest is on a site of Ta, 0.17 Å from its centre. Empty site: Ta (5.1 Å from the guest)."}, "I": {"energy, eV": 0.11, "form": "The guest lies off the sites, 1.5 Å from the nearest. Empty sites: Ta (1.5 Å from the guest), Ta (1.5 Å from the guest)."}}, "hops": [{"from": "A", "to": "B", "in which": "an atom of N moves 2.02 Å", "top, eV": 2.54}, {"from": "B", "to": "C", "in which": "an atom of N moves 1.77 Å", "top, eV": 1.95}, {"from": "C", "to": "B", "in which": "an atom of N moves 1.77 Å", "top, eV": 1.95}, {"from": "B", "to": "D", "in which": "an atom of Ta moves 2.82 Å", "top, eV": 4.21}, {"from": "D", "to": "E", "in which": "an atom of N moves 1.61 Å", "top, eV": 3.38}, {"from": "E", "to": "F", "in which": "an atom of Ta moves 2.82 Å", "top, eV": 4.4}, {"from": "F", "to": "G", "in which": "the guest moves 2.43 Å", "top, eV": 1.7}, {"from": "G", "to": "H", "in which": "an atom of Ta moves 2.84 Å", "top, eV": 4.51}, {"from": "H", "to": "I", "in which": "an atom of Ta moves 2.98 Å and the guest moves 1.34 Å", "top, eV": 4.28}, {"from": "I", "to": "H", "in which": "an atom of Ta moves 2.98 Å and the guest moves 1.34 Å", "top, eV": 4.28}, {"from": "H", "to": "G", "in which": "an atom of Ta moves 2.84 Å", "top, eV": 4.51}, {"from": "G", "to": "F", "in which": "the guest moves 2.43 Å", "top, eV": 1.7}, {"from": "F", "to": "E", "in which": "an atom of Ta moves 2.82 Å", "top, eV": 4.4}, {"from": "E", "to": "D", "in which": "an atom of N moves 1.61 Å", "top, eV": 3.38}, {"from": "D", "to": "B", "in which": "an atom of Ta moves 2.82 Å", "top, eV": 4.21}, {"from": "B", "to": "A", "in which": "an atom of N moves 2.02 Å", "top, eV": 2.54}]}, "notes_on_the_results": {"doubts": ["The host's atoms are arranged otherwise in the lowest pair than round the lone vacancy. The other methods take r²SCAN's choice for each, which may itself make their binding energies differ."]}, "run_times": ["r²SCAN relaxation of the perfect supercell, in our DFT code (108 atoms): 62 s on 16 vCPUs (AMD EPYC).", "r²SCAN single points at the full cutoff, on the fine mesh with a search for lower electronic states, and on the coarse mesh, in our DFT code, 2 runs (107 to 108 atoms): 356 to 373 s each on 32 vCPUs (AMD EPYC).", "single points in PBEsol, RPBE, optB86b-vdW, in our DFT code, 2 runs (107 to 108 atoms): 112 to 140 s each on 8 vCPUs (AMD EPYC).", "relaxations of a reference crystal or molecule in each functional, in our DFT code, 8 runs (1 to 9 atoms): 5 to 62 s each on 8 vCPUs (AMD EPYC).", "a search for forms and paths with the learned potential PET-OMat-S 1.0, which only proposes structures (107 atoms): 900 s on 8 vCPUs (Intel Xeon).", "a stretch of the search for the lowest path, which is many r²SCAN relaxations and elastic bands, in our DFT code (107 atoms): 374 s on one H100.", "r²SCAN single points at the full cutoff, on the fine mesh with a search for lower electronic states, and on the coarse mesh, in our DFT code, 6 runs (107 to 108 atoms): 33 to 57 s each on one H100.", "single points in PBEsol, RPBE, optB86b-vdW, in our DFT code, 2 runs (107 to 108 atoms): 12 to 40 s each on one H100.", "a search for single sites' forms with the learned potential PET-OMat-S 1.0, which only proposes structures, 2 runs (107 to 108 atoms): 47 to 506 s each on 4 vCPUs (AMD EPYC, Intel Xeon).", "r²SCAN relaxations of one site, in our DFT code, 2 runs (107 to 108 atoms): 118 to 264 s each on 8 vCPUs (AMD EPYC, Intel Xeon 6975P-C)."]}